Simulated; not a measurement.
{"formula": "CoZn13", "space_group": "C2/m", "property": "Raman spectrum", "method": {"name": "harmonic modes at Γ, from force constants by perturbation theory in r²SCAN", "program": "The DFT code, with our own scripts for the modes and their symmetries", "known_error": "In our tests on 8 metals, half of 23 measured Raman lines were met within 2.1%, but three were 13 to 15% off."}, "notes": ["The lines' areas aren't calculated.", "The k-points can move a metal's low modes far: in our tests a denser mesh raised one by half in one metal, and made a large imaginary one real in another.", "Wavevectors q are in the reciprocal axes of the conventional cell."], "caution": "Some of these results are doubtful; see the notes after them.", "structure": {"cell": {"a": 10.587, "b": 7.459, "c": 4.985, "beta": 100.81}, "sites": [["Co", "2a", 0, 0, 0], ["Zn", "2c", 0, 0, 0.5], ["Zn", "4i", 0.2219, 0, 0.8695], ["Zn", "4i", 0.3867, 0, 0.5662], ["Zn", "8j", 0.0765, 0.2928, 0.8162], ["Zn", "8j", 0.1766, 0.1798, 0.2995]], "relaxed_in": "r²SCAN", "starting_structure": "a measured one from the Crystallography Open Database"}, "values": {"lines_allowed_by_symmetry": 18, "strongest_line_cm-1": null, "strongest_line_percent_of_area": null, "strongest_line_efficiency_1e-9_per_cm_per_sr": null, "total_efficiency_1e-9_per_cm_per_sr": null, "lines": [{"frequency_cm-1": 57, "symmetry": "Bg", "kinetic_energy_and_motion": "Zn 100%"}, {"frequency_cm-1": 73, "symmetry": "Ag", "kinetic_energy_and_motion": "Zn 100%"}, {"frequency_cm-1": 79, "symmetry": "Ag", "kinetic_energy_and_motion": "Zn 100%"}, {"frequency_cm-1": 80, "symmetry": "Bg", "kinetic_energy_and_motion": "Zn 100%"}, {"frequency_cm-1": 93, "symmetry": "Bg", "kinetic_energy_and_motion": "Zn 100%"}, {"frequency_cm-1": 106, "symmetry": "Ag", "kinetic_energy_and_motion": "Zn 100%"}, {"frequency_cm-1": 110, "symmetry": "Ag", "kinetic_energy_and_motion": "Zn 100%"}, {"frequency_cm-1": 115, "symmetry": "Bg", "kinetic_energy_and_motion": "Zn 100%"}, {"frequency_cm-1": 131, "symmetry": "Ag", "kinetic_energy_and_motion": "Zn 100%"}, {"frequency_cm-1": 138, "symmetry": "Bg", "kinetic_energy_and_motion": "Zn 100%"}, {"frequency_cm-1": 152, "symmetry": "Ag", "kinetic_energy_and_motion": "Zn 100%"}, {"frequency_cm-1": 170, "symmetry": "Bg", "kinetic_energy_and_motion": "Zn 100%"}, {"frequency_cm-1": 178, "symmetry": "Ag", "kinetic_energy_and_motion": "Zn 100%"}, {"frequency_cm-1": 182, "symmetry": "Ag", "kinetic_energy_and_motion": "Zn 100%"}, {"frequency_cm-1": 183, "symmetry": "Bg", "kinetic_energy_and_motion": "Zn 100%"}, {"frequency_cm-1": 218, "symmetry": "Bg", "kinetic_energy_and_motion": "Zn 100%"}, {"frequency_cm-1": 229, "symmetry": "Ag", "kinetic_energy_and_motion": "Zn 100%"}, {"frequency_cm-1": 237, "symmetry": "Ag", "kinetic_energy_and_motion": "Zn 100%"}], "optical_modes_by_where_symmetry_allows_them": {"Raman": "10Ag + 8Bg", "infrared": "9Au + 12Bu"}}, "ground_state": {"method": "r²SCAN", "program": "dft", "energy_above_hull_meV_per_atom": 0, "magnetic_order": "none"}, "notes_on_the_results": {"notes": ["In r²SCAN the crystal has no gap, so any laser would be in resonance.", "Its harmonic spectrum, by frozen waves, has a mode of 22i cm⁻¹ at q = (1/2, 1/2, 1/2), so the crystal may distort at 0 K, and all of this is for the undistorted structure."]}, "run_times": {"this_property": ["r²SCAN DFPT Γ-point phonons with their ground state (14 atoms, 480 k-points): 85 min on 16 vCPUs (Intel Xeon)."]}}